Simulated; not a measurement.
{"formula": "Ni5Rh4Ir", "space_group": "C2/m", "property": "magnetic ground state among collinear orders", "method": {"name": "r²SCAN", "program": "dft", "known_error": "On metals of V to Ni other than oxides and halides in our tests, it told rightly whether a magnet has a net moment or is an antiferromagnet in 82 of 96, made strong magnets' net moments 14% too large on average, and gave moments to 13 of 22 that have no magnetic order. Its competing phases and elements may have used any of our builds. Put on one zero, their energies agreed within 0.13 meV per atom in nine of ten, but about one magnetic run in fifty ended in another state."}, "notes": ["The moments are spins alone, and a site's is that within a sphere whose radius is about 0.4 of its atom's shortest bond.", "A label such as Ni1 counts that element's sites, in the structure's order.", "The values with spin–orbit coupling rest on a further run, with no atom moved and the spins started along c. All the others leave it out.", "Moments that are too large can reverse the polarisation's sign, as they do in iron.", "In our tests r²SCAN made most magnetic metals' net moments too large, a few by over half. A weak moment can be several times too large, and even a large one may not be real."], "caution": "Some of these results are doubtful; see the notes after them.", "values": {"magnetic_order": "ferromagnetic", "kind_of_order_is_decided_in_this_method": true, "net_moment_μB_per_formula_unit": 7.22, "magnetisation_T": 0.68, "site_moments_μB": {"Ni1": 0.85, "Ni2": 0.92, "Ni3": 0.92, "Rh1": 0.61, "Rh2": 0.67, "Ir": 0.51}, "spin_polarisation_at_fermi_level_percent": -27, "with_spin_orbit": {"sizes_of_spin_moments_μB": {"Ni": 0.89, "Rh": 0.63, "Ir": 0.46}, "net_spin_moment_μB_per_formula_unit": 7.06}, "without_it_on_the_same_k_points": {"sizes_of_spin_moments_μB": {"Ni": 0.9, "Rh": 0.64, "Ir": 0.5}, "net_spin_moment_μB_per_formula_unit": 7.18}, "list_of_orders": [{"order": "parallel spins", "energy_meV_per_magnetic_atom": 0}, {"order": "no moments", "energy_meV_per_magnetic_atom": 54}]}, "structure": {"cell": {"a": 13.331, "b": 3.678, "c": 5.169, "beta": 101.54}, "sites": [["Ni", "2a", 0, 0, 0], ["Ni", "4i", 0.2018, 0, 0.1017], ["Ni", "4i", 0.4009, 0, 0.7033], ["Rh", "4i", 0.2005, 0, 0.6003], ["Rh", "4i", 0.4001, 0, 0.1878], ["Ir", "2c", 0, 0, 0.5]], "relaxed_in": "r²SCAN", "starting_structure": "a calculated one from the Alexandria database"}, "ground_state": {"method": "r²SCAN", "program": "dft", "energy_above_hull_meV_per_atom": 39}, "notes_on_the_results": {"notes": ["By their coarse meshes of k-points, the list's energies can be several meV off.", "The polarisation is averaged over about 0.1 eV, and is negative since it favours the minority spin.", "This is the lowest state found from 13 collinear starts. The list's distances and energies, per Ni or Rh or Ir atom, are from rougher runs with fewer k-points, on the structure relaxed from parallel spins. With the two compared states relaxed and with the full k-points, the best other state lies 45 meV per Ni or Rh or Ir atom higher."]}}